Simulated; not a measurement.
{"formula": "Ba4Zr3TiO12", "space_group": "P4/mmm", "property": "lattice thermal conductivity", "of": {"temperature_K": 300}, "method": {"name": "harmonic phonons by finite displacements in r²SCAN", "program": "Our DFT code for the forces and phonopy 4.13 for the interpolation, with our own scripts for the force constants and sums", "known_error": "In our tests of r²SCAN, 11 of 136 crystals with a measured structure had an imaginary mode, and in 7 crystals whose lowest mode was at 20i to 73i cm⁻¹, VASP's lay within 9 cm⁻¹ of it."}, "notes": ["The remaining notes are on the crystal's structure and ground state.", "The gap in r²SCAN is typically 20 to 30% too narrow, by our tests."], "structure": {"cell": {"a": 4.165, "c": 16.566}, "sites": [["Ba", "2g", 0, 0, 0.1278], ["Ba", "2g", 0, 0, 0.3831], ["Zr", "1c", 0.5, 0.5, 0], ["Zr", "2h", 0.5, 0.5, 0.2546], ["Ti", "1d", 0.5, 0.5, 0.5], ["O", "2e", 0, 0.5, 0.5], ["O", "2f", 0, 0.5, 0], ["O", "2h", 0.5, 0.5, 0.1276], ["O", "2h", 0.5, 0.5, 0.3836], ["O", "4i", 0, 0.5, 0.2544]], "relaxed_in": "r²SCAN", "starting_structure": "a calculated one from the Materials Project"}, "values": {"conductivity_W_per_m_K": null}, "ground_state": {"method": "r²SCAN", "program": "our DFT code", "energy_above_hull_meV_per_atom": 12, "magnetic_order": "none"}, "notes_on_the_results": {"notes": ["No conductivity was calculated, since the Boltzmann equation needs every phonon to be real.", "There are imaginary modes at 6 of the 6 wavevectors that were calculated. The lowest calculated mode is 324i cm⁻¹ at Γ. It has 52% of its kinetic energy on O and 48% on Ti, and moves the atoms mostly perpendicular to c. O moves furthest. So the crystal would distort at 0 K."]}, "run_times": {"this_property": ["Our DFT code, r²SCAN single point (20 atoms, 128 k-points): 29 s on 4 vCPUs (AMD EPYC).", "Our DFT code, r²SCAN single point, 62 runs: from 15 s (20 atoms, 128 k-points) to 61 s (40 atoms, 64 k-points) on 16 vCPUs (AMD EPYC), summing to 35 min.", "Our DFT code, r²SCAN DFPT permittivity and Born charges with their ground state (20 atoms, 50 k-points, 50-point k-mesh for the density and further k-points of its own for the field's response): 18 s on 16 vCPUs (AMD EPYC).", "phonopy, phonon spectrum and thermal properties from given force constants (20 atoms): 6 s on 4 vCPUs (Intel Xeon).", "phonopy, phonon density of states from given force constants (20 atoms): 1 s on 4 vCPUs (AMD EPYC).", "Together these used 9.4 vCPU-hours."]}}